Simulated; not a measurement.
{"formula": "Ba3Sn2O7", "space_group": "I4/mmm", "property": "point defect", "of": {"defect": "Sn on Ba's site", "site": ["Ba", "4e", 0, 0, 0.1853]}, "method": {"name": "HSE06 supercell at one k-point, with the atoms held where r²SCAN left them after a search in PBEsol, and corrected for its size", "program": "VASP 6.6.1, with our DFT code for the band gap and the permittivities, and pydefect 0.10.1 for the correction"}, "notes": ["VASP then ran HSE06 on three of the defect's structures and on the perfect cell, with the atoms held. Those are the states that were stable in r²SCAN or might become so, and the hybrid hasn't tested any other charge. The valence-band top is the perfect cell's highest level, moved by r²SCAN's step from its k-point to the true top, and the gap of 3.5 eV is HSE06's by our DFT code. These values leave out spin–orbit coupling, which hardly changes the ground state's gap.", "Only the nearest neighbours are listed, so longer bonds may be left out.", "The remaining notes are on the crystal's structure and ground state.", "The gap in r²SCAN is typically 20 to 30% too narrow, by our tests."], "caution": "Some of these results are doubtful; see the notes after them.", "values": {"host_band_gap_eV": 3.54, "stable_charges": [2, 0], "further_charges_may_be_stable": true, "transition_levels": [{"charges": "+2/0", "above_valence_band_eV": 1.99, "below_conduction_band_eV": 1.55}]}, "structure": {"cell": {"a": 4.148, "c": 21.564}, "sites": [["Ba", "2a", 0, 0, 0], ["Ba", "4e", 0, 0, 0.1853], ["Sn", "4e", 0, 0, 0.4038], ["O", "2b", 0, 0, 0.5], ["O", "4e", 0, 0, 0.3084], ["O", "8g", 0, 0.5, 0.0952]], "relaxed_in": "r²SCAN", "starting_structure": "a calculated one from the Open Quantum Materials Database"}, "ground_state": {"method": "r²SCAN", "program": "our DFT code", "energy_above_hull_meV_per_atom": 0, "magnetic_order": "none"}, "notes_on_the_results": {"notes": ["Charges from +2 to 0 were calculated, in a supercell of 108 atoms whose images lie 12.4 Å apart. There, at one mean-value k-point, away from Γ, VASP relaxed 14 defect structures with PBEsol, and then, with r²SCAN, the best at each charge that the defect held. A relaxation stops, often at its first step in the second functional, once it is predicted to gain under 4 meV more in the first or 8 meV in the second, and that gain is counted. One that runs out of steps may have up to 50 meV left. The size correction (after Kumagai and Oba) uses a static permittivity of 14.0 to 18.8 by axis. Of two sites it is on the one that is lowest at a charge of +2, by 0.70 eV in PBEsol. Its other charges were started only there, and on another site its levels may differ.", "As the Fermi level rises through the gap, the defect's charge goes from +2 to 0. (+2/0) lies 1.99 eV above the valence-band top and 1.55 eV below the conduction-band bottom. It takes more than one electron at once (negative U), and there the charge +1 lies 0.58 eV higher. No negative state was found to be stable in the gap.", "Counting from the valence-band top, the study from r²SCAN's energies, in the same gap, has (+2/0) at 2.02 eV.", "At a charge of +2, it has 6 O at 1.97 to 2.26 Å, where Ba had 9 O at 2.65 to 2.94 Å (of which 3 O are now 3.42 to 3.68 Å away), and lies 0.7 Å off the site, and one O atom has moved 1.0 Å towards the defect's site. At a charge of 0, it has 4 O at 2.35 Å, where Ba had 9 O at 2.65 to 2.94 Å (of which 5 O are now 3.15 to 3.21 Å away), and lies 0.5 Å off the site.", "No run was made at a negative charge, since the search stops where PBEsol shows no level of the defect's own for more electrons, so such a state isn't ruled out.", "HSE06 often makes so wide a gap too narrow, by a few tenths of an eV or, in the widest, by over 2 eV, so levels may lie further from one edge or both than is given, and one just inside the true gap may be missed."], "on_the_method": {"known_error": "This sort of defect wasn't checked systematically, but donors' levels deeper than 0.1 eV were 0.3 eV from measured ones on average, and anion vacancies' 0.5 eV."}}, "run_times": {"this_property": ["Our DFT code, r²SCAN single point (12 atoms, 64 k-points): 6 s on 4 vCPUs (Intel Xeon 6975P-C).", "Our DFT code, HSE06 single point with band energies (12 atoms, 64 k-points, bands at 1 k-point): 16 min on 16 vCPUs (Intel Xeon).", "Our DFT code, r²SCAN single point with band energies (12 atoms, 147 k-points, bands at 4 k-points): 6 s on 4 vCPUs (AMD EPYC).", "Our DFT code, r²SCAN DFPT Γ-point phonons, permittivity and Born charges with their ground state (12 atoms, 100 k-points, further k-points of its own for the field's response): 27 s on 16 vCPUs (AMD EPYC).", "pydefect, finite-size charge corrections, 12 runs: 2 to 3 s each on 4 vCPUs, summing to 27 s.", "Its runs, timed or not, include those on the perfect crystal, and the semilocal search for the defect's structures."]}}